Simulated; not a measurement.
{"formula": "YAlF6", "space_group": "Fm-3m", "property": "orbital make-up of the electronic states", "method": {"name": "r²SCAN, with Löwdin's projections of the states", "program": "our DFT code", "known_error": "In our tests on 61 crystals, our DFT code and VASP agreed within 0.05 eV on a centre and 1 point on a share nine times in ten, but another choice of orbitals often changes a share by 10 to 60% of itself, and typically moves a centre by 0.1 eV, or by 0.3 for an early metal's d and 0.7 for a metal's p."}, "notes": ["Our DFT code projects the states on free atoms' orbitals, made orthogonal by Löwdin's method, and our own script averages over energy, so counts and shares are approximate.", "A shell's centre is the mean energy of the middle 80% of its filled states, over all its element's atoms, and its marks are the means around their 10% and 90% points. Its count includes its share of the bonds, so a formally empty shell has one too.", "What a shell has below the lowest energy that is counted, as in the 2s bands of N, O and F, is left out, so its count can be short.", "Energies are from the valence-band top, and states are counted down to −12 eV. A shell may have gaps between its marks, so its centre is a mean and needn't be a level. Weight in a distant band can pull a mark far out, and the centre too.", "The shares of the highest filled and the lowest empty state are means over any states that are degenerate with them. Those within 0.3 eV can differ, since a flatter band nearby can outweigh that state.", "The d shell of Y is wide enough to take in part of the neighbours' states, so its weight in the filled states can be too high.", "The remaining notes are on the crystal's structure and ground state.", "The gap of a halide in r²SCAN is typically 25 to 35% too narrow, by our tests."], "caution": "Some of these results are doubtful; see the notes after them.", "structure": {"cell": {"a": 7.949}, "sites": [["Y", "4a", 0, 0, 0], ["Al", "4b", 0.5, 0.5, 0.5], ["F", "24e", 0.273, 0, 0]], "relaxed_in": "r²SCAN", "starting_structure": "a calculated one from the Alexandria database"}, "values": {"filled_shells": {"Y 4d": {"electrons_per_atom": 0.9, "centre_eV": -2.09, "lower_mark_eV": -3.7, "upper_mark_eV": -0.8}, "Al 3p": {"electrons_per_atom": 0.5, "centre_eV": -2.96, "lower_mark_eV": -3.4, "upper_mark_eV": -1.4}, "F 2p": {"electrons_per_atom": 5.6, "centre_eV": -1.49, "lower_mark_eV": -3.4, "upper_mark_eV": -0.3}}, "shares_within_0.3_eV_of_the_valence_band_top_percent": {"F 2p": 99}, "shares_within_0.3_eV_of_the_conduction_band_bottom_percent": {"Al 3p": 2, "F 2p": 1, "the rest": 97}, "shares_of_the_highest_filled_state_percent": {"F 2p": 100}, "shares_of_the_lowest_empty_state_percent": {"the rest": 100}}, "ground_state": {"method": "r²SCAN", "program": "our DFT code", "energy_above_hull_meV_per_atom": 43, "magnetic_order": "none"}, "notes_on_the_results": {"notes": ["The rest of the states lies in shells that aren't named, such as most elements' outer s, or in no orbital, as between the atoms. At the conduction-band bottom it is so large that the named shells are a poor description. Most metals' empty p shells aren't projected on, so their neighbours' counts and shares take in part of that weight."]}, "run_times": {"this_property": ["Our DFT code, r²SCAN single point with density of states (8 atoms, 6×6×6 k-mesh, 12×12×12 k-mesh for the density of states): 10 s on 4 vCPUs (AMD EPYC)."]}}